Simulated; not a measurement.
{"formula": "YFeGe2", "space_group": "Pnma", "property": "plasma frequency and Fermi velocity", "method": {"name": "r²SCAN", "program": "The DFT code and BoltzTraP2 26.3.1", "known_error": "In our tests on 28 metals, its plasma frequencies missed the measured ones by 13% in the median and were mostly too high, most of all in the magnets Fe and FeSn, at 1.7 and 2.6 times the measured."}, "notes": ["BoltzTraP2 interpolated the bands from 1416 irreducible k-points. The sums over the Fermi surface are at 300 K, without spin–orbit coupling. The plasma frequency is Drude's, unscreened. All electrons are taken to have one mean free path λ, which isn't calculated. Correlations that make electrons heavier are left out.", "These are the figures of the magnetic order that is given, and can change much with that order.", "The remaining notes are on the crystal's structure and ground state.", "r²SCAN puts the magnetic metals Cr, Fe and Co too low in energy beside many of their compounds, so one that has been made can seem unstable, most of all where that element is among its competing phases.", "r²SCAN can give a metal moments that are too large, or that the real one lacks, and can choose the wrong order."], "structure": {"cell": {"a": 7.277, "b": 3.914, "c": 10.158}, "sites": [["Y", "4c", 0.1457, 0.25, 0.1342], ["Fe", "4c", 0.4885, 0.25, 0.8955], ["Ge", "4c", 0.1514, 0.25, 0.8106], ["Ge", "4c", 0.219, 0.25, 0.4375]], "relaxed_in": "r²SCAN", "starting_structure": "a calculated one from the Alexandria database"}, "values": {"plasma_frequency_eV": 2.01, "rms_fermi_velocity_1e5_m_per_s": 2.91, "resistivity_times_mean_free_path_1e-16_ohm_m2": 38.1, "lowest_plasma_frequency_eV": 1.92, "highest_plasma_frequency_eV": 2.09, "resistivity_times_mean_free_path_along_best_axis_1e-16_ohm_m2": 37.0, "resistivity_times_mean_free_path_along_worst_axis_1e-16_ohm_m2": 40.6}, "ground_state": {"method": "r²SCAN", "program": "dft", "energy_above_hull_meV_per_atom": 52, "magnetic_order": "antiferromagnetic"}, "notes_on_the_results": {"notes": ["The plasma frequency is 2.09 eV along b, 2.01 along c and 1.92 along a, with a root mean square of 2.01. On their own k-mesh, these sums have 0.33 states per eV and atom at the Fermi level.", "The resistivity times λ is 37.0 × 10⁻¹⁶ Ω m² along b, 37.1 along c and 40.6 along a, with a harmonic mean of 38.1."]}, "run_times": {"this_property": ["r²SCAN single point with band energies, 9 runs (16 atoms, 320 k-points, spin-polarised): from 27 s (bands at 80 k-points) to 2.6 min (bands at 472 k-points) on 16 vCPUs, summing to 14 min.", "BoltzTraP2, band interpolation and Boltzmann transport, 4 runs (16 atoms, 18 bands): from 3 s (80 irreducible k-points) to 11 s (1,416 irreducible k-points) on 4 vCPUs (AMD EPYC), summing to 23 s.", "Together these used 3.8 vCPU-hours."]}}